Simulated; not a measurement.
{"formula": "LiScTeSe", "space_group": "P3m1", "property": "effective masses", "method": {"name": "r²SCAN+rVV10 without spin–orbit coupling or phonons, as the bare bands' conductivity masses, averaged over each edge's carriers at 300 K", "program": "The DFT code and BoltzTraP2 26.3.1", "known_error": "In our tests against HSE06 with spin–orbit coupling, r²SCAN's mean masses were 8% off for the electrons of 12 semiconductors and 13% off for the holes of nine, which were mostly too light."}, "notes": ["A carrier's mass is the harmonic mean over directions.", "The distance to the next band is the least at one k-point, among the states within 0.1 eV of the edge.", "Spin–orbit coupling on its heavy atoms can change the masses markedly.", "Spin–orbit coupling splits a degenerate valence top, and can make the holes' density-of-states mass lighter.", "The remaining notes are on the crystal's structure and ground state.", "The gap in r²SCAN+rVV10 is typically 20 to 30% too narrow, by our tests.", "With spin–orbit coupling a gap in r²SCAN+rVV10 is usually too narrow, so it needn't be nearer the real one than the gap without."], "structure": {"cell": {"a": 4.064, "c": 7.052}, "sites": [["Li", "1a", 0, 0, 0], ["Sc", "1b", "1/3", "2/3", 0.4614], ["Te", "1c", "2/3", "1/3", 0.2041], ["Se", "1a", 0, 0, 0.648]], "relaxed_in": "r²SCAN+rVV10", "starting_structure": "a calculated one, made by putting other elements into a structure from the Materials Project or the Crystallography Open Database and relaxing it with the learned potential PET-OMat"}, "values": {"electron_mass_mₑ": 1.1, "electron_masses_by_direction_mₑ": {"in the ab plane": 0.8, "along c": 4.6}, "electron_density_of_states_mass_mₑ": 3.9, "effective_density_of_conduction_states_at_300_K_per_cm3": 2e+20, "conduction_bottom_at": "L", "distance_to_the_next_conduction_band_eV": 0.99, "hole_mass_mₑ": 0.43, "hole_masses_by_direction_mₑ": {"in the ab plane": 0.3, "along c": 3.9}, "hole_density_of_states_mass_mₑ": 1.1, "effective_density_of_valence_states_at_300_K_per_cm3": 2.9e+19, "valence_top_at": "Γ", "distance_to_the_next_valence_band_eV": 0.0}, "ground_state": {"method": "r²SCAN+rVV10", "program": "dft", "energy_above_hull_meV_per_atom": 63, "magnetic_order": "none"}, "notes_on_the_results": {"notes": ["Two bands meet at the valence top, to within 5 meV."]}, "run_times": {"this_property": ["r²SCAN+rVV10 single point with band energies, 5 runs (4 atoms, 144 k-points): from 12 s (bands at 72 k-points) to 23 s (bands at 320 k-points) on 4 vCPUs (Intel Xeon), summing to 92 s.", "BoltzTraP2, band interpolation and Boltzmann transport (4 atoms, 4 bands, 560 irreducible k-points): 8 s on 4 vCPUs (AMD EPYC).", "Together these used 6.7 vCPU-minutes."]}}